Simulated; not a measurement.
{"material": "amorphous SiO₂/largely crystalline HfO₂ with an oxide layer of 75% B and 25% Ba", "family": "dipole layers between amorphous silica and largely crystalline hafnia", "design": {"dopant": "B", "codopant": "Ba", "share": 25}, "added_cations_1e14_per_cm2": {"B": 5.44, "Ba": 1.81}, "method": "Learned potentials made this structure. NEP89 quenched the two films, and PET-MAD relaxed them, and then, with every mass set to 25 u, melted the middle of the stack at 5000 K, held it at 3200 K for 4.5 ps, cooled it to 1400 K in 9 ps and then to 100 K, and relaxed it. r²SCAN at 500 eV (PAW, Γ point, dipole correction) then relaxed it for up to 12 steps, towards 0.12 eV/Å. Atoms tagged 0 stayed where the potentials put them, and those tagged 2 moved as one body. The undoped stacks' and crystalline oxides' values were calculated beforehand in the DFT code, with the same PAW files. A threshold shift is the vacuum step of a blank, which is the same stack with a layer of HfO₂, less this stack's.", "check_against_measurements": "This method missed its check: for six elements, differences between mean shifts were 0.32 V off, where 0.25 was allowed and predicting no change gives 0.44. That supports a large change's direction, and not its size. The other quantities are unchecked. No measured shift was compared for B. No measured shift was compared for Ba.", "limits": "There is no silicon channel, gate metal or fixed charge, and the layer was put at the interface by hand. The potentials have no explicit long-range electrostatics. PET-MAD's energies favour large dipoles more than r²SCAN's do, so it probably exaggerates differences between layers. The slab's free faces can set its gap. The melt's height is fixed by an assumed volume for each oxide, which the added thickness mostly repeats.", "note": "This is one small glass. Its step scatters from glass to glass by 0.6 to 1.2 V, depending on the layer, so only the mean of many is a prediction. A state's shares are as the DFT code divides it among the atoms, and another division would give other shares.", "zero_of_the_shifts": "The blank only adds HfO₂ to HfO₂, which should shift nothing, yet its vacuum step lies 0.26 ± 0.05 V from that of the stack with no layer, for an unknown cause. So the zero of these shifts is unsure by about that much, and those from the blank were mostly more negative than the measured ones.", "threshold_shift_of_all_cells_V": {"mean": -0.662, "standard_error": 0.083, "cells": 128, "mean_from_the_stack_with_no_layer": -0.397}, "r2SCAN": {"vacuum_step_hafnia_less_silica_eV": -0.61, "slab_gap_eV": 4.069, "highest_filled_state_shares": {"O": 0.95, "Si": 0.0, "Hf": 0.05, "Ba": 0.0, "B": 0.0}, "lowest_empty_state_shares": {"O": 0.38, "Si": 0.0, "Hf": 0.6, "Ba": 0.0, "B": 0.02}, "threshold_shift_V": -0.138, "largest_force_left_eV_per_angstrom": 0.103, "dopants": {"B": {"effective_coordination_number": 3.11, "oxygen_bond_angstrom": 1.389, "share_of_its_oxygens_on_Si": 0.17, "share_of_its_oxygens_on_Hf": 0.83}, "Ba": {"effective_coordination_number": 6.46, "oxygen_bond_angstrom": 2.737, "share_of_its_oxygens_on_Si": 0.67, "share_of_its_oxygens_on_Hf": 0.33}}, "Si_O_Si_bridges": 44, "oxygens_on_one_Si": 8, "O_O_bonds": 0}, "structure_from_the_learned_potentials": {"cell_angstrom": [10.5, 10.5, 29.0], "elements": "O Si Si O Si Si O O O O O O O O Si Si O Si O O Si O Si O O O O O O O O O Si Si Si Si O Si O O O O O O O O O Si Si Si O O Si O Si Si Si O O Si O Si O O O O O O O O Si O O O O Hf O Hf Hf O O Hf O O Hf O O O O O O O O O Hf O O O O Hf Hf O Hf Hf Hf O O Hf O Hf O O Hf Hf Hf O Hf O Hf Hf O Hf O O O O O O O O O O O O Hf O O Hf O O Hf Hf O O Ba O O B O O B B O O B O B O B Ba O O O", "tags": "0011110101001001111010101000011110000011100111111000010001011110000010012121122121112112222211121212122112222122222112121111111221211112222112121111111111111111111", "positions_angstrom": [[3.792, 8.636, 7.752], [7.759, 6.128, 6.019], [9.76, 1.23, 9.553], [5.34, 8.88, 12.518], [10.492, 8.773, 8.981], [2.214, 9.156, 11.053], [2.529, 9.743, 5.823], [3.834, 5.15, 9.893], [0.84, 8.974, 7.626], [9.569, 7.457, 8.984], [9.82, 1.981, 8.155], [0.315, 0.647, 6.135], [9.585, 10.125, 9.227], [5.934, 2.507, 5.729], [5.158, 8.145, 8.493], [7.377, 2.423, 11.3], [7.822, 3.847, 11.925], [3.203, 1.055, 9.204], [4.322, 1.262, 12.591], [5.305, 6.587, 8.111], [0.482, 1.685, 12.237], [7.894, 6.068, 7.63], [4.757, 5.027, 11.208], [7.062, 10.428, 5.683], [6.162, 2.51, 10.253], [6.581, 5.103, 5.571], [7.075, 1.338, 7.881], [5.059, 8.904, 5.446], [7.426, 7.683, 5.61], [5.417, 8.06, 10.086], [0.83, 8.711, 10.356], [6.334, 10.481, 10.102], [7.708, 5.302, 11.19], [0.003, 4.905, 6.158], [1.467, 10.311, 6.908], [2.9, 5.617, 5.952], [6.392, 8.9, 7.751], [5.436, 4.038, 6.036], [4.192, 3.816, 12.108], [4.793, 6.35, 12.192], [8.807, 5.154, 9.978], [0.161, 3.307, 6.005], [8.515, 2.015, 5.832], [6.227, 5.133, 10.536], [0.023, 0.213, 12.804], [0.47, 1.543, 10.595], [3.106, 2.258, 10.29], [8.494, 2.172, 13.822], [6.083, 1.219, 9.176], [7.073, 1.446, 6.262], [10.377, 5.223, 7.757], [4.625, 1.343, 8.46], [3.629, 8.592, 6.116], [7.839, 6.596, 12.08], [6.535, 8.962, 6.112], [9.963, 1.967, 6.535], [4.356, 5.309, 8.376], [1.926, 2.296, 12.603], [9.2, 5.596, 5.437], [3.41, 2.384, 11.892], [3.006, 10.232, 10.152], [4.667, 7.844, 11.511], [8.521, 1.653, 10.466], [1.372, 5.433, 5.484], [4.016, 4.548, 5.365], [2.956, 5.472, 7.578], [5.168, 4.098, 7.652], [2.117, 0.875, 7.982], [9.831, 2.559, 12.983], [3.246, 7.139, 5.544], [9.157, 5.873, 8.61], [7.31, 1.588, 12.742], [4.264, 7.396, 23.635], [4.275, 8.954, 20.055], [0.766, 10.21, 23.59], [7.904, 9.457, 18.188], [6.4, 3.654, 17.477], [0.766, 3.59, 22.1], [4.266, 8.842, 22.113], [3.887, 1.587, 18.994], [6.018, 5.005, 21.618], [2.457, 4.793, 19.435], [7.906, 3.339, 19.958], [9.136, 2.342, 17.614], [4.265, 3.59, 22.102], [6.756, 0.614, 17.698], [1.416, 7.144, 16.638], [6.017, 10.255, 21.628], [0.765, 4.956, 23.575], [7.763, 10.21, 23.589], [7.768, 4.957, 23.575], [2.516, 5.004, 21.619], [0.528, 9.494, 17.509], [3.23, 9.521, 17.851], [2.884, 0.035, 19.586], [7.763, 2.152, 23.631], [4.66, 9.563, 15.098], [7.763, 7.397, 23.634], [5.553, 5.718, 17.967], [6.014, 6.252, 23.205], [7.484, 2.18, 16.536], [4.263, 2.15, 23.633], [0.766, 8.844, 22.115], [4.871, 10.492, 16.814], [5.526, 0.147, 13.693], [2.516, 2.476, 21.818], [9.516, 7.729, 21.823], [7.765, 8.843, 22.114], [9.514, 10.256, 21.633], [5.616, 7.606, 19.256], [6.014, 7.729, 21.822], [2.514, 10.256, 21.631], [9.514, 6.251, 23.205], [9.514, 1.009, 23.214], [2.515, 6.252, 23.205], [9.162, 7.769, 18.121], [9.792, 2.136, 19.401], [0.765, 2.152, 23.63], [9.315, 6.174, 19.257], [6.014, 1.005, 23.212], [9.119, 6.59, 15.583], [10.336, 8.176, 16.115], [1.041, 0.893, 19.066], [5.979, 8.609, 17.622], [0.679, 3.551, 19.938], [6.054, 1.188, 15.337], [2.798, 3.5, 17.965], [9.514, 2.477, 21.82], [4.269, 10.208, 23.587], [1.974, 9.491, 12.62], [4.266, 4.956, 23.575], [3.456, 6.59, 19.015], [3.756, 1.666, 16.691], [1.039, 9.12, 19.767], [1.994, 7.829, 18.343], [9.516, 5.004, 21.618], [6.013, 2.477, 21.819], [7.764, 3.591, 22.101], [2.516, 7.73, 21.823], [4.318, 4.031, 20.039], [6.226, 4.387, 19.554], [2.515, 1.007, 23.213], [7.278, 8.732, 19.899], [0.765, 7.396, 23.634], [7.945, 9.088, 11.211], [8.733, 0.917, 14.912], [9.025, 5.19, 17.578], [6.313, 4.998, 17.13], [0.864, 6.234, 19.267], [9.423, 0.025, 19.03], [8.518, 5.75, 16.437], [0.316, 10.116, 18.793], [7.256, 6.138, 19.682], [7.128, 5.531, 16.171], [3.447, 2.306, 17.844], [7.465, 9.65, 13.897], [0.798, 9.685, 13.314], [3.116, 7.844, 11.115], [8.226, 10.113, 14.926], [6.544, 7.193, 14.325], [8.457, 9.365, 16.05], [0.362, 8.953, 14.343], [7.972, 3.257, 14.856]]}, "structure_after_r2SCAN": {"cell_angstrom": [10.5, 10.5, 29.0], "elements": "O Si Si O Si Si O O O O O O O O Si Si O Si O O Si O Si O O O O O O O O O Si Si Si Si O Si O O O O O O O O O Si Si Si O O Si O Si Si Si O O Si O Si O O O O O O O O Si O O O O Hf O Hf Hf O O Hf O O Hf O O O O O O O O O Hf O O O O Hf Hf O Hf Hf Hf O O Hf O Hf O O Hf Hf Hf O Hf O Hf Hf O Hf O O O O O O O O O O O O Hf O O Hf O O Hf Hf O O Ba O O B O O B B O O B O B O B Ba O O O", "tags": "0011110101001001111010101000011110000011100111111000010001011110000010012121122121112112222211121212122112222122222112121111111221211112222112121111111111111111111", "positions_angstrom": [[3.792, 8.636, 7.752], [7.759, 6.128, 6.019], [9.757, 1.212, 9.545], [5.348, 8.84, 12.502], [10.493, 8.769, 8.982], [2.235, 9.146, 11.037], [2.529, 9.743, 5.823], [3.837, 5.136, 9.89], [0.84, 8.974, 7.626], [9.571, 7.453, 8.985], [9.82, 1.981, 8.155], [0.315, 0.647, 6.135], [9.576, 10.112, 9.212], [5.934, 2.507, 5.729], [5.158, 8.145, 8.493], [7.382, 2.396, 11.294], [7.828, 3.816, 11.92], [3.209, 1.039, 9.198], [4.332, 1.219, 12.566], [5.305, 6.587, 8.111], [0.488, 1.641, 12.216], [7.894, 6.068, 7.63], [4.754, 4.991, 11.207], [7.062, 10.428, 5.683], [6.163, 2.484, 10.256], [6.581, 5.103, 5.571], [7.075, 1.338, 7.881], [5.059, 8.904, 5.446], [7.426, 7.683, 5.61], [5.405, 8.045, 10.083], [0.839, 8.719, 10.352], [6.341, 10.46, 10.082], [7.705, 5.273, 11.195], [0.003, 4.905, 6.158], [1.467, 10.311, 6.908], [2.9, 5.617, 5.952], [6.392, 8.9, 7.751], [5.436, 4.038, 6.036], [4.183, 3.778, 12.102], [4.785, 6.314, 12.182], [8.796, 5.149, 9.973], [0.161, 3.307, 6.005], [8.515, 2.015, 5.832], [6.226, 5.093, 10.539], [0.016, 0.163, 12.761], [0.477, 1.508, 10.575], [3.102, 2.228, 10.292], [8.512, 2.114, 13.803], [6.083, 1.207, 9.174], [7.073, 1.446, 6.262], [10.377, 5.223, 7.757], [4.625, 1.343, 8.46], [3.629, 8.592, 6.116], [7.821, 6.564, 12.092], [6.535, 8.962, 6.112], [9.963, 1.967, 6.535], [4.356, 5.309, 8.376], [1.929, 2.247, 12.597], [9.2, 5.596, 5.437], [3.412, 2.342, 11.892], [3.04, 10.196, 10.117], [4.663, 7.806, 11.506], [8.52, 1.642, 10.447], [1.372, 5.433, 5.484], [4.016, 4.548, 5.365], [2.956, 5.472, 7.578], [5.168, 4.098, 7.652], [2.117, 0.875, 7.982], [9.84, 2.514, 12.959], [3.246, 7.139, 5.544], [9.157, 5.873, 8.61], [7.326, 1.543, 12.724], [4.274, 7.278, 23.578], [4.278, 8.839, 19.992], [0.777, 10.092, 23.533], [7.922, 9.369, 18.144], [6.42, 3.579, 17.429], [0.776, 3.472, 22.043], [4.277, 8.724, 22.056], [3.849, 1.496, 18.936], [6.028, 4.887, 21.561], [2.479, 4.698, 19.381], [7.912, 3.22, 19.898], [9.17, 2.268, 17.563], [4.275, 3.471, 22.045], [6.773, 0.536, 17.67], [1.434, 7.078, 16.574], [6.028, 10.137, 21.571], [0.775, 4.837, 23.518], [7.774, 10.091, 23.532], [7.778, 4.838, 23.518], [2.526, 4.886, 21.562], [0.52, 9.425, 17.45], [3.247, 9.444, 17.797], [2.876, -0.061, 19.54], [7.773, 2.034, 23.574], [4.69, 9.486, 15.063], [7.773, 7.278, 23.576], [5.602, 5.649, 17.939], [6.025, 6.134, 23.148], [7.509, 2.105, 16.521], [4.274, 2.032, 23.576], [0.776, 8.725, 22.058], [4.887, 10.408, 16.79], [5.542, 0.101, 13.671], [2.526, 2.357, 21.761], [9.526, 7.611, 21.766], [7.776, 8.725, 22.057], [9.524, 10.137, 21.576], [5.633, 7.517, 19.21], [6.025, 7.61, 21.765], [2.525, 10.138, 21.574], [9.525, 6.132, 23.148], [9.524, 0.89, 23.157], [2.525, 6.133, 23.148], [9.184, 7.693, 18.069], [9.798, 2.053, 19.356], [0.776, 2.034, 23.572], [9.336, 6.107, 19.216], [6.025, 0.886, 23.155], [9.146, 6.531, 15.545], [10.362, 8.113, 16.052], [1.046, 0.806, 19.014], [5.998, 8.523, 17.578], [0.699, 3.453, 19.878], [6.087, 1.112, 15.304], [2.808, 3.427, 17.889], [9.525, 2.358, 21.762], [4.28, 10.09, 23.53], [2.014, 9.526, 12.594], [4.277, 4.837, 23.518], [3.47, 6.493, 18.94], [3.802, 1.598, 16.63], [1.045, 9.034, 19.705], [2.007, 7.733, 18.293], [9.526, 4.886, 21.56], [6.024, 2.358, 21.762], [7.774, 3.473, 22.043], [2.526, 7.612, 21.766], [4.331, 3.927, 19.977], [6.247, 4.296, 19.517], [2.526, 0.888, 23.156], [7.305, 8.626, 19.846], [0.776, 7.278, 23.577], [7.948, 9.035, 11.211], [8.77, 0.846, 14.869], [9.067, 5.123, 17.538], [6.355, 4.922, 17.097], [0.887, 6.155, 19.225], [9.427, -0.054, 18.984], [8.555, 5.683, 16.4], [0.32, 10.037, 18.738], [7.296, 6.034, 19.66], [7.166, 5.462, 16.144], [3.452, 2.233, 17.778], [7.477, 9.597, 13.854], [0.813, 9.651, 13.269], [3.108, 7.815, 11.118], [8.244, 10.054, 14.882], [6.497, 7.176, 14.37], [8.467, 9.298, 16.001], [0.384, 8.879, 14.269], [7.985, 3.186, 14.844]]}, "run_times": ["melt and quench of 2 cells with the learned potential PET-MAD, 64 runs (163 atoms): 2,264 to 5,945 s each on 4 vCPUs (AMD EPYC, Intel Xeon).", "r²SCAN relaxation, 128 runs (163 atoms): 100 to 1,123 s each on 16 vCPUs (AMD EPYC, Intel Xeon).", "HSE06 single point, 4 runs (163 atoms): 363 to 443 s each on 16 vCPUs (AMD EPYC)."]}